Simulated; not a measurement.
{"formula": "ScZrFeSi2", "space_group": "C2/m", "property": "magnetic moments under pressure", "method": {"name": "r²SCAN, from cells of slightly less and more volume with the shape and atoms relaxed, at 0 K", "program": "dft", "known_error": "In our tests of r²SCAN on three strongly magnetic metals, the net moment's fall with pressure was within 12% of the measured one in two of them, but three times too small in YFe₂, and in 29 crystals whose d ln m/d ln V was 1 or more, another meta-GGA found no magnetic order in half, and typically differed by a factor of two in the rest."}, "notes": ["The remaining notes are on the crystal's structure and ground state.", "r²SCAN puts the magnetic metals Cr, Fe and Co too low in energy beside many of their compounds, so one that has been made can seem unstable, most of all where that element is among its competing phases.", "r²SCAN can give a metal moments that are too large, or that the real one lacks, and can choose the wrong order."], "caution": "The crystal's structure or ground state is in some doubt; see the notes after the results.", "values": {"log_moment_slope_with_log_volume": 2.2, "hydrostatic_bulk_modulus_GPa": 127}, "structure": {"cell": {"a": 9.93, "b": 3.915, "c": 9.53, "beta": 118.38}, "sites": [["Sc", "4i", 0.0013, 0, 0.1748], ["Zr", "4i", 0.1878, 0, 0.6033], ["Fe", "4i", 0.2782, 0, 0.1316], ["Si", "4i", 0.3567, 0, 0.9329], ["Si", "4i", 0.4866, 0, 0.6215]], "relaxed_in": "r²SCAN", "starting_structure": "a calculated one from the Open Quantum Materials Database"}, "ground_state": {"method": "r²SCAN", "program": "dft", "energy_above_hull_meV_per_atom": 10, "magnetic_order": "antiferromagnetic"}, "notes_on_the_results": {"notes": ["With 2% less and more volume (steps of 0.02 in ln V), and the shape and atoms relaxed, in the same magnetic order, the pressure changes by +2.63 and −2.43 GPa, which is a bulk modulus of 127 GPa. Each 1% of volume changes a by 0.36%, b by 0.32% and c by 0.33%, and the angles too.", "The integral of the spin density's size, which is 0.53 μB per atom, changes by −4.62% when squeezed and by +4.17% when stretched, so d ln m/d ln V is 2.20.", "The remaining notes are on the crystal's structure and ground state.", "In its magnetic order, a distortion strains the crystal by up to 0.3% and shifts atoms by up to 0.02 Å, which is averaged out in the structure that is given."]}, "run_times": {"this_property": ["r²SCAN relaxation in a fixed cell, 9 runs (20 atoms, 288 k-points, spin-polarised): from 82 s (3 steps) to 2.1 min (5 steps) on 16 vCPUs (AMD EPYC), summing to 16 min."]}}